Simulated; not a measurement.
{"step": "H in the O vacancy → the vacancy + H on a nearby anion, in a cell of charge +1", "site": "a vacancy of O", "place": "0.7 Å into the amorphous Al₂O₃ from interface 1, orthorhombic HfO₂(100) under amorphous Al₂O₃", "stack": "orthorhombic HfO₂(100) on amorphous Al₂O₃", "series": ["the reactions of one O vacancy (at O253, a vacancy of O) in a stack of orthorhombic HfO₂(100) on amorphous Al₂O₃, by the reagent", "H in the O vacancy → the vacancy + H on a nearby anion, in a cell of charge +1, at the vacancy that O253 leaves in a stack of orthorhombic HfO₂(100) on amorphous Al₂O₃, and in stacks of the same bonding, by the share of Zr among Hf and Zr"], "model": "The clean cell has 285 atoms and is 11.3 × 11.3 Å in the plane. It repeats 13 Å of orthorhombic HfO₂ and 11 Å of amorphous Al₂O₃, with no vacuum. The periodic stack has 13 Å of orthorhombic HfO₂(100), at its own lattice, and 11 Å of amorphous Al₂O₃, with two abrupt interfaces and no hydrogen. The crystal's longest axis is normal to the interfaces, so it is polarised along them, and not across them. The glass was melted and quenched between the crystal's faces, with springs to keep the crystal whole, on the learned potential NEP89, and then annealed on the learned potential PET-MAD, while a restraint kept the layers from polarising along the normal. This one was chosen from 8 that r²SCAN relaxed, by their energies, gaps, built-in fields and odd coordinations. r²SCAN aged it by keeping whichever of 280 local disturbances lowered it, and relaxed its atoms and its period. It is one model of many possible local structures.", "method": "Plane-wave PAW DFT in our DFT code, with waves that fade out about a cutoff of 510 eV and end at 561, the one k-point (¼, ¼, ¼) and 0.01 eV of Gaussian smearing. A model of springs sketched routes for this step, with its possible partners and the sides from which they meet. A learned potential followed those, and proposed 4 routes. The meta-GGA r²SCAN took a single point at each one's top, and relaxed the ends of the lowest 2, with all atoms free in a fixed lattice. It ran a climbing-image nudged elastic band of five inner images on 2 of them, and the one with about the lowest top is given, with a preference for the named bonds and for low ends. The screened hybrid HSE06 then relaxed that route's ends and band again. The values in the double range-separated hybrid HISS are single points on HSE06's structures. A charge's periodic images are removed by this study's own solution of Komsa and Pasquarello's model for layered dielectrics. A band edge is the bulk's in the same functional, lined up by the potential in its layer. Every functional's start, top and end were solved with a search for lower electronic states. This is one step at one site of one model, and another mechanism can be lower. The energies have no vibrations, tunnelling or temperature.", "known_errors": "Against 10 measured activation energies of H₂'s reaction with dangling bonds and of the H's loss, with zero-point terms, HSE06 was 0.35 eV off on average (16% of their size). That missed our marks, but beat predicting no change between like cases. The others' mean misses were: HISS 0.36 eV (17%), r²SCAN 0.39 eV (18%). At the Si and Ge of a channel, its barriers counted from H₂ in the gas were on average 0.33 eV too low (21%), and its energies to free an H atom 0.48 eV too high (18%). Some of the measured barriers count from H₂ dissolved in the oxide, which could move that first error by 0.1 eV (6%) either way. Those are all in Si, SiGe, SiC or SiO₂, and no other material's, passivant's or step's energy was checked. In 162 cases drawn at random, a wider search from another seed found a top over 0.1 eV lower in r²SCAN for 11, by up to 1.05 eV (65% of its barrier). In 124 cases, VASP's r²SCAN barrier on the same structures differed by 0.01 eV on average (0.9%).", "notes": ["In HSE06 and r²SCAN the program warned that an end may lie above its minimum, which would make the barrier from it too low.", "In HSE06 and r²SCAN the path dips at least 0.06 eV under its end on that side of the top, so the barrier from that dip is higher.", "In r²SCAN another route's end, with the products placed otherwise, lies 0.83 eV under this one's, so the barrier from there is that much higher."], "conventions": "The reaction energy is the end's less the start's. Each is this route's own local minimum, with the reactants or the products side by side, and their lowest form can lie well under it. Atoms keep their numbers in the clean stack, but for added ones and the site's own H, which follow those, and z runs across the layers. Each near atom is given in one periodic image, so a bond may cross the cell's edge. An IAO charge is an atom's charge in our DFT code's intrinsic atomic orbitals. This thin cell's gap is wider than the bulk's, so it can hold a carrier on atoms that it would leave in a thick layer.", "bonds_in_HSE06": {"broken": ["Al180–H286", "Al200–O254"], "formed": ["O137–H286"]}, "barrier_eV": {"HSE06": 3.53, "HISS": 3.79, "r²SCAN": 3.67}, "reverse_barrier_eV": {"HSE06": 0.07, "HISS": 0.07, "r²SCAN": 0.04}, "reaction_energy_eV": {"HSE06": 3.46, "HISS": 3.72, "r²SCAN": 3.63}, "agreement_of_the_functionals": {"spread_of_the_barrier": "0.26 eV, or 7% of HSE06's barrier", "all_give_the_reaction_energy_one_sign": true}, "paths": {"HSE06": {"distance_along_it_angstrom": [0.0, 0.89, 1.87, 2.7, 3.57, 4.23, 4.95], "uncorrected_energy_eV": [0.0, 0.39, 2.8, 3.34, 3.53, 3.39, 3.45], "lengths_angstrom": {"Hf47–H286": [2.02, 1.95, 1.95, 2.32, 2.25, 2.22, 2.15], "O137–H286": [2.38, 2.33, 2.23, 2.18, 1.68, 1.57, 1.02], "Al180–H286": [1.71, 1.67, 1.84, 2.32, 2.36, 2.36, 2.25], "Al200–O254": [1.87, 1.87, 1.87, 1.9, 2.35, 2.95, 2.96]}}, "r²SCAN": {"distance_along_it_angstrom": [0.0, 0.83, 1.83, 2.69, 3.49, 4.11, 4.84], "uncorrected_energy_eV": [0.0, 0.33, 2.66, 3.45, 3.67, 3.56, 3.62], "lengths_angstrom": {"Hf47–H286": [2.02, 1.95, 1.94, 2.31, 2.26, 2.23, 2.15], "O137–H286": [2.38, 2.33, 2.22, 2.14, 1.71, 1.59, 1.03], "Al180–H286": [1.71, 1.67, 1.81, 2.31, 2.36, 2.36, 2.26], "Al200–O254": [1.87, 1.87, 1.87, 1.9, 2.38, 2.93, 2.94]}}}, "hydrogen's_vibrations_in_r²SCAN": {"moving_atoms_with_all_others_held": ["H286"], "harmonic_modes_per_cm": {"start": [775, 1301, 1637], "top": [587, 1133, 3244], "end": [985, 1315, 2435]}, "note": "The top's unstable mode needs atoms that are held here, so it isn't among these, and the top's zero-point term keeps a mode too many.", "zero_point_energy_to_add_eV": {"barrier": {"H": 0.078, "D": 0.055}, "reverse_barrier": {"H": 0.014, "D": 0.01}, "reaction_energy": {"H": 0.063, "D": 0.045}}}, "rates": {"about": "Estimates as (kT/h) exp(−barrier/kT), with any zero-point term above, and with no entropy or tunnelling. They are for atoms that already lie as at that end, so the supply of a reactant isn't in them. A barrier under 0.15 eV has none, nor has a path with no top between its ends, or an end that is held or that lies over a dip. The isotope ratio is from the harmonic partition functions of the modes above. An error of 0.1 eV is a factor of 18 at 125 °C, and of 6 at 400 °C.", "forward at 125 °C": {"log10_per_second": {"HSE06": -32.8, "HISS": -36.0, "r²SCAN": -34.5}, "spread_in_decades": 3.2, "rate_over_that_with_D_for_every_moving_H": 0.5}, "forward at 400 °C": {"log10_per_second": {"HSE06": -13.9, "HISS": -15.8, "r²SCAN": -14.9}, "spread_in_decades": 1.9, "rate_over_that_with_D_for_every_moving_H": 0.7}}, "electrons_in_HSE06": {"gap of orthorhombic HfO₂, eV": 6.03, "start": {"iao_charges": {"H286": -0.26, "Al200": 1.26, "Al180": 1.11, "Hf47": 1.52, "O137": -0.78}}, "top": {"iao_charges": {"H286": 0.36, "Al200": 1.1, "Al180": 0.87, "Hf47": 1.38, "O137": -0.8}, "localised orbitals over the valence edge of orthorhombic HfO₂": [{"eV": 3.29, "spin": "both", "filling": 1.0, "largest_shares": {"Al180": 0.23, "Hf47": 0.18, "Al200": 0.13, "O137": 0.06}}]}, "end": {"iao_charges": {"H286": 0.36, "Al200": 0.91, "Al180": 0.97, "Hf47": 1.42, "O137": -0.74}, "localised orbitals over the valence edge of orthorhombic HfO₂": [{"eV": 2.61, "spin": "both", "filling": 1.0, "largest_shares": {"Al200": 0.26, "Al180": 0.18, "Hf47": 0.14, "O261": 0.06}}]}}, "ends_in_HSE06": {"start": [{"atom": "H286", "bonds_angstrom": {"Al180": 1.712, "Hf47": 2.024}, "bond_angles_degrees": [104.7]}, {"atom": "Al200", "bonds_angstrom": {"O227": 1.821, "O283": 1.836, "O254": 1.87, "O261": 1.894, "O217": 1.916}}, {"atom": "Al180", "bonds_angstrom": {"H286": 1.712, "O211": 1.78, "O137": 1.82, "O265": 1.843, "O237": 1.933, "O149": 2.208}}, {"atom": "Hf47", "bonds_angstrom": {"H286": 2.024, "O130": 2.036, "O120": 2.068, "O137": 2.08, "O274": 2.085, "O110": 2.221, "O261": 2.224}}, {"atom": "O137", "bonds_angstrom": {"Al180": 1.82, "Hf43": 2.018, "Hf47": 2.08}, "bond_angles_degrees": [98.7, 106.6, 148.4]}], "end": [{"atom": "H286", "bonds_angstrom": {"O137": 1.022, "Hf47": 2.155}, "bond_angles_degrees": [79.5]}, {"atom": "Al200", "bonds_angstrom": {"O283": 1.799, "O227": 1.835, "O217": 2.005, "O261": 2.02}, "bond_angles_degrees": [76.0, 90.7, 94.2, 96.8, 129.8, 166.3]}, {"atom": "Al180", "bonds_angstrom": {"O211": 1.773, "O137": 1.871, "O265": 1.917, "O237": 1.947, "O149": 2.05}}, {"atom": "Hf47", "bonds_angstrom": {"O274": 2.028, "O120": 2.093, "O261": 2.095, "O130": 2.133, "O110": 2.135, "H286": 2.155}}, {"atom": "O137", "bonds_angstrom": {"H286": 1.022, "Al180": 1.871, "Hf43": 2.163}, "bond_angles_degrees": [94.7, 98.1, 108.3]}]}, "near_atoms_in_HSE06_angstrom": {"start": {"H286": [1.21, -0.24, 2.07], "O130": [0.71, 0.53, -0.64], "O137": [-0.16, -1.57, 0.64], "O149": [-0.78, 1.42, 1.5], "Hf47": [1.79, -0.94, 0.26], "Al180": [-0.45, -0.65, 2.18], "Hf38": [-0.66, 0.22, -2.29], "O107": [-1.29, 1.98, -1.17], "O99": [-0.69, -1.82, -1.86], "O115": [-2.53, -0.28, -1.03], "Hf43": [-1.97, -2.08, -0.08], "O265": [-2.23, -0.64, 1.72], "O120": [2.0, -2.44, -1.14], "O110": [3.23, -0.23, -1.26], "O227": [2.41, 2.39, 0.94], "O211": [-0.68, 0.14, 3.77], "O274": [2.27, -2.6, 1.43], "Al200": [3.22, 1.5, 2.31], "O237": [-0.11, -2.32, 3.1], "O261": [3.48, -0.19, 1.5], "Al161": [-1.75, 1.57, 3.29], "Al192": [1.64, -2.68, 3.07], "O128": [-1.7, -4.11, -0.45], "O283": [1.92, 2.11, 3.47], "Al155": [-1.57, -3.23, 3.52], "Al172": [4.08, -1.0, 3.07], "O228": [2.81, -1.73, 4.03], "O254": [4.88, 1.98, 1.6]}, "top, those over 0.1 Å from the start": {"H286": [0.0, 0.0, 0.0], "O130": [0.64, 0.44, -0.59], "O149": [-0.81, 1.52, 1.43], "Hf47": [1.96, -1.03, 0.39], "Al180": [-0.28, -0.67, 2.24], "Hf38": [-0.7, 0.21, -2.4], "O274": [2.35, -2.67, 1.46], "Al200": [2.85, 1.25, 2.34], "O261": [3.62, -0.29, 1.5], "O283": [1.83, 2.16, 3.53], "Al172": [4.17, -1.01, 3.12], "O228": [2.92, -1.77, 4.09], "O254": [4.94, 1.93, 1.51]}, "end, those over 0.1 Å from the start": {"H286": [-0.06, -0.63, -0.02], "O130": [0.71, 0.41, -0.64], "O137": [-0.09, -1.44, 0.61], "Hf47": [2.04, -0.96, 0.3], "Al180": [-0.33, -0.51, 2.22], "O265": [-2.16, -0.74, 1.72], "O227": [2.39, 2.26, 1.02], "Al200": [2.49, 1.05, 2.4], "O261": [3.66, -0.3, 1.46], "O283": [1.67, 2.14, 3.58], "O254": [5.12, 1.97, 1.38]}}, "other_routes_in_r²SCAN": ["Its top lies 0.13 eV over the given one's."], "run_times": ["r²SCAN relaxation in our DFT code (285 atoms): 126 s on 16 vCPUs (AMD EPYC).", "r²SCAN single point with a search for lower states in our DFT code, 4 runs (285 atoms): 285 to 987 s each on 16 vCPUs (AMD EPYC, Intel Xeon).", "sketches of the reaction's routes from a model of springs: 5 s on 2 vCPUs (AMD EPYC).", "searches for saddles and their ends with a learned potential, and not DFT (285 atoms): 40 s on one shared H100.", "r²SCAN single point in our DFT code, 4 runs (285 atoms): 58 to 113 s each on 16 vCPUs (AMD EPYC, Intel Xeon).", "r²SCAN relaxation of a reaction's end in our DFT code, 4 runs (285 atoms): 227 to 402 s each on 16 vCPUs (AMD EPYC, Intel Xeon).", "r²SCAN elastic band in our DFT code, 2 runs (285 atoms): 786 to 874 s each on 32 vCPUs (AMD EPYC, Intel Xeon).", "HSE06 relaxation in our DFT code (285 atoms): 463 s on 32 vCPUs (AMD EPYC).", "HSE06 single point with a search for lower states in our DFT code (285 atoms): 61 s on one H200.", "HSE06 relaxation of a reaction's end in our DFT code, 2 runs (285 atoms): 245 to 651 s each on 32 vCPUs (AMD EPYC, Intel Xeon).", "HSE06 elastic band in our DFT code (285 atoms): 4,332 s on 32 vCPUs (AMD EPYC).", "HSE06 single point with a search for lower states in our DFT code, 3 runs (285 atoms): 1,431 to 3,648 s each on 32 vCPUs (AMD EPYC, Intel Xeon).", "HISS single point with a search for lower states in our DFT code, 3 runs (285 atoms): 1,222 to 2,447 s each on 32 vCPUs (AMD EPYC, Intel Xeon).", "HISS single point with a search for lower states in our DFT code (285 atoms): 80 s on one H200.", "r²SCAN displacements of hydrogen in our DFT code, 3 runs (285 atoms): 298 to 354 s each on 16 vCPUs (AMD EPYC, Intel Xeon)."]}